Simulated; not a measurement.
{"formula": "Ba2GdCl7", "space_group": "P2_1/c", "property": "a calculation that gave no result", "of": {"calculation": "magnetocrystalline anisotropy", "settings": {"functional": "r2SCAN", "self-consistent": true}}, "method": {"name": "magnetocrystalline anisotropy, for the crystal as relaxed in r²SCAN+rVV10", "program": "dft"}, "notes": ["The remaining notes are on the crystal's structure and ground state.", "The gap of a halide in r²SCAN+rVV10 is typically 25 to 35% too narrow, by our tests.", "r²SCAN+rVV10 can choose the wrong magnetic order, or give one to a crystal that really has none."], "caution": "The crystal's structure or ground state is in some doubt; see the notes after the results.", "structure": {"cell": {"a": 6.763, "b": 15.57, "c": 10.53, "beta": 90.66}, "sites": [["Ba", "4e", 0.2361, 0.0616, 0.3248], ["Ba", "4e", 0.2369, 0.7209, 0.4486], ["Gd", "4e", 0.2825, 0.1266, 0.7839], ["Cl", "4e", 0.0087, 0.242, 0.305], ["Cl", "4e", 0.0104, 0.1044, 0.5843], ["Cl", "4e", 0.2077, 0.5433, 0.2873], ["Cl", "4e", 0.2171, 0.143, 0.0361], ["Cl", "4e", 0.3582, 0.57, 0.6221], ["Cl", "4e", 0.4954, 0.6036, 0.9297], ["Cl", "4e", 0.4963, 0.727, 0.2014]], "relaxed_in": "r²SCAN+rVV10", "starting_structure": "a measured one from the Crystallography Open Database"}, "ground_state": {"method": "r²SCAN+rVV10", "program": "dft", "energy_above_hull_meV_per_atom": 0, "magnetic_order": "ferromagnetic", "kind_of_order_is_decided_in_this_method": false}, "notes_on_the_results": {"notes": ["The anisotropy is not settled, since the spins' response to spin–orbit coupling comes out unstable. An unstable response may be the method's fault, or the calculated collinear order may be no minimum.", "The remaining notes are on the crystal's structure and ground state.", "Learned potentials relaxed some other structures of this formula and put them higher, and DFT didn't calculate them, so one may still be lower.", "The magnetic order is undecided, since the lowest states are too close to rank with confidence."]}, "run_times": {"this_calculation": ["r²SCAN single point with force-theorem magnetic anisotropy, stopped by an error, 3 runs (40 atoms, 12 k-points, spin-polarised): 4.1 to 6.7 min each on 16 vCPUs (AMD EPYC), summing to 16 min."]}}